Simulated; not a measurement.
{"formula": "AgCd2GaSe4", "space_group": "I-42m", "property": "point defect", "of": {"defect": "Mg on Ga's site"}, "method": {"name": "HSE06 supercell at one k-point, with the atoms held where r²SCAN+rVV10 left them after a search in PBEsol, and corrected for its size", "program": "VASP 6.6.1, with our DFT code for the band gap and the permittivities, and pydefect 0.10.1 for the correction", "known_error": "Only two deep acceptors' levels were checked, which were 0.06 and 0.13 eV deeper than measured; it binds localised holes less deeply than our study in r²SCAN, by up to 2 eV in the widest gaps."}, "notes": ["Charges from +1 to −1 were calculated, in a supercell of 48 atoms whose images lie 11.2 Å apart. There, at one mean-value k-point, away from Γ, VASP relaxed nine defect structures with PBEsol, and then, with r²SCAN+rVV10, the best at each charge that the defect held. A relaxation stops, often at its first step in the second functional, once it is predicted to gain under 4 meV more in the first or 8 meV in the second, and that gain is counted. One that runs out of steps may have up to 50 meV left. The size correction (after Kumagai and Oba) uses a static permittivity of 10.1 to 10.2 by axis.", "Only the nearest neighbours are listed, so longer bonds may be left out.", "The remaining notes are on the crystal's structure and ground state.", "r²SCAN+rVV10 puts Cu's and Ag's filled d levels too high, so such a compound's gap is typically 0.6 to 1.1 eV too narrow, and can close."], "caution": "Some of these results are doubtful; see the notes after them.", "values": {"host_band_gap_eV": 1.44, "stable_charges": [0, -1], "further_charges_may_be_stable": true, "transition_levels": [{"charges": "0/-1", "above_valence_band_eV": null, "below_conduction_band_eV": null}]}, "structure": {"cell": {"a": 6.053, "c": 11.533}, "sites": [["Ag", "2a", 0, 0, 0], ["Cd", "4d", 0, 0.5, 0.25], ["Ga", "2b", 0, 0, 0.5], ["Se", "8i", 0.2334, 0.2334, 0.383]], "relaxed_in": "r²SCAN+rVV10", "starting_structure": "a calculated one from the Alexandria database"}, "ground_state": {"method": "r²SCAN+rVV10", "program": "our DFT code", "energy_above_hull_meV_per_atom": 2, "magnetic_order": "none"}, "notes_on_the_results": {"notes": ["VASP then ran HSE06 on two of the defect's structures and on the perfect cell, with the atoms held. Those are the states that were stable in r²SCAN or might become so, and the hybrid hasn't tested any other charge. The valence-band top is the perfect cell's highest level, moved by r²SCAN's step from its k-point to the true top, and the gap of 1.4 eV is HSE06's by our DFT code.", "As the Fermi level rises through the gap, the defect's charge goes from 0 to −1. (0/−1) isn't settled: at a charge of 0, the study in r²SCAN, with self-interaction taken out, traps its hole, and the hybrid binds it less than that study does, and by under 0.6 eV if at all, on a structure from that study. It isn't known whether the defect can turn positive.", "Counting from the valence-band top, the study from r²SCAN+rVV10's energies, in the same gap, has (0/−1) at 0.32 eV. That study's energy at a charge of 0 isn't plain r²SCAN's, whose self-interaction tends to spread a carrier. The trapped hole's energy is taken from its orbital, as calculated in the same structure without that carrier.", "At a charge of −1, it has 4 Se at 2.51 Å, where Ga had 4 Se at 2.41 Å.", "With self-interaction taken out, the study in r²SCAN traps a hole 0.32 eV from the valence-band top, at a charge of 0. Methods can differ by half an eV or more on such a carrier, even on one structure.", "These further numbers aren't settled. A state at a charge of 0 isn't counted, since a carrier is bound less than in r²SCAN with its self-interaction taken out. If it is counted, then by HSE06's own states, at 0 and −1, (0/−1) lies 0.16 eV above the valence-band top.", "No starting structure put a second hole into the first one's distortion, so a state with two may lie lower than any here, which would deepen its level or add one."]}, "run_times": {"this_property": ["Our DFT code, r²SCAN single point, 2 runs (8 atoms): 9 s (75 k-points) and 14 s (200 k-points) on 4 vCPUs (AMD EPYC).", "Our DFT code, r²SCAN single point with band energies, 3 runs (8 atoms, 5×5×5 k-mesh): from 10 s (bands at 3 k-points) to 25 s (bands at 70 k-points) on 4 vCPUs (AMD EPYC), summing to 47 s.", "Our DFT code, HSE06 single point with band energies (8 atoms, 75 k-points, bands at 1 k-point): 47 s on 16 vCPUs (AMD EPYC).", "Our DFT code, r²SCAN DFPT Γ-point phonons, permittivity and Born charges with their ground state (8 atoms, 5×5×5 k-mesh, further k-points of its own for the field's response): 67 s on 16 vCPUs (AMD EPYC).", "pydefect, finite-size charge corrections, 12 runs: 2 to 3 s each on 4 vCPUs (AMD EPYC), summing to 30 s.", "Its runs, timed or not, include those on the perfect crystal, and the semilocal search for the defect's structures."]}}